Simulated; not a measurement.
{"property": "energy of a planar fault", "host": "CdS", "host_structure": "zinc-blende", "fault": "inclusion of four hexagonally stacked layers on (1 1 1)", "series": ["The inclusion of four hexagonally stacked layers on (1 1 1) in zinc-blende crystals", "Planar faults in zinc-blende CdS"], "definition": "The energy is the excess over the perfect crystal, for each unit of the fault's area. The energy is the whole inclusion's, with both its faces. A negative energy means that the faulted crystal lies below the perfect one.", "method": "r²SCAN, with plane waves and PAW, in a periodic cell of 32 atoms with no vacuum, and one fault in its 54 Å. The stacking defines the structure, so none was searched for. The atoms and the cell relaxed along the normal, keeping the threefold symmetry. The plane waves faded out smoothly about a cutoff of 390 eV, with Gaussian smearing of 0.01 eV, and energies are taken to zero width. It was relaxed on 7×7×1 k-points, and its energy is on 11×11×1. The DFT code's search for lower electronic states ran on each final structure, and included magnetic ones. HSE06, PBEsol and LDA repeated it as single points on r²SCAN's structures, at 300, 300 and 300 eV. The structures were scaled by 0.991 for PBEsol and 0.980 for LDA, which brings the pure host to that functional's own volume. HSE06 took the coarser mesh, and its energies add r²SCAN's change from that to the finer one. TASK gave band edges alone. There is no spin–orbit coupling, and no vibration or temperature. Neighbours are listed out to 3.10 Å, or to 1.22 times the nearest one's distance if that is more.", "known_errors": "Against measured intrinsic, I2 and single Shockley faults in 20 semiconductors, the median error was 10% (6 mJ/m²) in r²SCAN, 11% in HSE06, 18% in PBEsol and 29% in LDA. r²SCAN missed by a factor of 1.7 to 4.6 in ZnO, where it was low, and in GaN, InN, BeO, ZnS and ZnSe, where it was high. Other stackings' energies weren't checked. Cells half as long again moved 14 faults' energies by 1.2 mJ/m² (0.5%) on average, and at most by 9 (2.5%).", "fault_energy_mJ_per_m2": {"r2SCAN": -22.9, "HSE06": -22.5, "PBEsol": -13.7, "LDA": -8.7}, "agreement": "The methods agree on the sign. They span 14.2, or 84% of their mean size.", "band_edges": {"about": "These are one-electron levels of the repeated cell, with no exciton. Each shift is from the perfect crystal's edge, aligned by the atoms' potentials midway between faults, and a narrowing over the gap means that the bands overlap. r²SCAN looked for the edges at the crystal's valleys and along lines of the plane's zone, and the other functionals took its best k-points, which are in the cell's first two reciprocal vectors. A share is a level's within 8 Å of a fault's middle, where 31% of the atoms lie. A level that the fault binds weakly or repels depends on the faults' spacing, and on the field that their steps of potential leave between them. A shift away from the gap comes from the repetition, and a lone fault has none. Against 12 measured falls of an exciton's energy at stacking faults, HSE06's narrowing had a median error of 23% (0.03 eV). It was within 15% for six of seven faults in 4H-SiC and 78% too large for the (4,1) fault, and 31 to 52% too small in GaN, ZnO and GaAs. Other boundaries' levels weren't checked. Cells half as long again moved five narrowings by 0.02 eV (14%) on average, and more than doubled 3C-SiC's, which is polar.", "HSE06": {"perfect_gap_eV": 2.108, "narrowing_eV": 0.008, "last_filled_level": {"shift_eV": 0.021, "share_near_a_fault": 0.35, "k_in_the_plane": [0.0, 0.0]}, "first_empty_level": {"shift_eV": 0.014, "share_near_a_fault": 0.24, "k_in_the_plane": [0.0, 0.0]}}, "r2SCAN": {"perfect_gap_eV": 1.55, "narrowing_eV": 0.006, "last_filled_level": {"shift_eV": 0.021, "share_near_a_fault": 0.35, "k_in_the_plane": [0.0, 0.0]}, "first_empty_level": {"shift_eV": 0.015, "share_near_a_fault": 0.24, "k_in_the_plane": [0.0, 0.0]}}, "TASK": {"perfect_gap_eV": 2.653, "narrowing_eV": 0.013, "last_filled_level": {"shift_eV": 0.027, "share_near_a_fault": 0.34, "k_in_the_plane": [0.0, 0.0]}, "first_empty_level": {"shift_eV": 0.015, "share_near_a_fault": 0.21, "k_in_the_plane": [0.0, 0.0]}}, "agreement_on_the_narrowing": "A method is within 0.01 of zero, so the sign is unsure. They span 0.007, or 78% of their mean size."}, "rise_in_an_electron's_potential_energy_across_the_fault_towards_the_cation_face_eV": {"r2SCAN": 0.149, "HSE06": 0.156, "PBEsol": 0.13, "LDA": 0.117}, "at_the_fault_r2SCAN": {"energy_for_each_cell_of_the_plane_meV": -21.4, "area_of_that_cell_ang2": 14.96, "on_the_coarser_mesh_mJ_per_m2": -23.0, "expansion_along_the_normal_ang": -0.017, "before_relaxing_mJ_per_m2": -22.7, "layers_by_cubic_or_hexagonal_stacking": "cccccchhhhcccccc", "nearest_inequivalent_atoms": [{"element": "S", "height_ang": -3.81, "stacking": "hexagonal", "neighbours_ang": "4 Cd at 2.544", "bader_charge_e": -0.95}, {"element": "Cd", "height_ang": -2.97, "stacking": "hexagonal", "neighbours_ang": "4 S at 2.544", "bader_charge_e": 0.95}, {"element": "S", "height_ang": -0.42, "stacking": "hexagonal", "neighbours_ang": "4 Cd at 2.544", "bader_charge_e": -0.95}, {"element": "Cd", "height_ang": 0.42, "stacking": "hexagonal", "neighbours_ang": "4 S at 2.544", "bader_charge_e": 0.95}, {"element": "S", "height_ang": 2.97, "stacking": "hexagonal", "neighbours_ang": "4 Cd at 2.544", "bader_charge_e": -0.94}, {"element": "Cd", "height_ang": 3.81, "stacking": "hexagonal", "neighbours_ang": "4 S at 2.544", "bader_charge_e": 0.94}]}, "perfect_crystal_r2SCAN": {"space_group": "F-43m (216)", "unstrained_cell_to_which_the_indices_refer": {"a_ang": 5.878, "b_ang": 5.878, "c_ang": 5.878, "alpha": 90.0, "beta": 90.0, "gamma": 90.0}, "bulk_modulus_at_fixed_shape_and_sites_GPa": 61, "unstrained_gap_eV": 1.55, "atoms": [{"element": "S", "neighbours_ang": "4 Cd at 2.545", "bader_charge_e": -0.94}, {"element": "Cd", "neighbours_ang": "4 S at 2.545", "bader_charge_e": 0.94}]}, "structure_r2SCAN": {"space_group": "P3m1 (156)", "cell_ang": [[4.156, 0.0, 0.0], [2.078, 3.599, 0.0], [0.0, 0.0, 54.277]], "atoms_ang": ["Cd 0.000 0.000 0.007", "S 0.000 0.000 2.554", "Cd 4.156 2.400 3.401", "S 4.156 2.400 5.947", "Cd 2.078 1.200 6.794", "S 2.078 1.200 9.340", "Cd 0.000 0.000 10.187", "S 0.000 0.000 12.733", "Cd 4.156 2.400 13.580", "S 4.156 2.400 16.126", "Cd 2.078 1.200 16.973", "S 2.078 1.200 19.519", "Cd 0.000 0.000 20.367", "S 0.000 0.000 22.912", "Cd 2.078 1.200 23.757", "S 2.078 1.200 26.302", "Cd 0.000 0.000 27.147", "S 0.000 0.000 29.692", "Cd 2.078 1.200 30.537", "S 2.078 1.200 33.082", "Cd 0.000 0.000 33.926", "S 0.000 0.000 36.472", "Cd 4.156 2.400 37.319", "S 4.156 2.400 39.865", "Cd 2.078 1.200 40.712", "S 2.078 1.200 43.258", "Cd 0.000 0.000 44.105", "S 0.000 0.000 46.651", "Cd 4.156 2.400 47.498", "S 4.156 2.400 50.045", "Cd 2.078 1.200 50.892", "S 2.078 1.200 53.438"]}, "run_times": ["r²SCAN relaxation of the perfect crystal, in the DFT code (2 atoms): 7 s on 8 vCPUs (AMD EPYC).", "r²SCAN relaxation of a fault, with single points of it and of the perfect crystal, in the DFT code (32 atoms): 141 s on 16 vCPUs (AMD EPYC).", "HSE06 single points on r²SCAN's structures, in the DFT code (32 atoms): 344 s on 16 vCPUs (AMD EPYC).", "PBEsol search for the perfect crystal's volume, in the DFT code (2 atoms): 15 s on 8 vCPUs (Intel Xeon).", "PBEsol single points on r²SCAN's structures, in the DFT code (32 atoms): 95 s on 16 vCPUs (Intel Xeon).", "LDA search for the perfect crystal's volume, in the DFT code (2 atoms): 14 s on 8 vCPUs (Intel Xeon).", "LDA single points on r²SCAN's structures, in the DFT code (32 atoms): 93 s on 16 vCPUs (AMD EPYC 9755).", "TASK single points on r²SCAN's structures, in the DFT code (32 atoms): 232 s on 16 vCPUs (Intel Xeon)."]}